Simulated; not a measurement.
{"formula": "Sc2CrCo3", "space_group": "P6_3/mmc", "property": "Bader charges", "method": {"name": "r²SCAN, with Bader's analysis of the density", "program": "our DFT code", "known_error": "In our tests on over 100 crystals, our DFT code's and VASP's mean charges of an element differed by 0.01 e in the median, and by about 0.3 e at most, in perchlorates, where our DFT code's match a calculation with all the electrons."}, "notes": ["A Bader charge is not an oxidation state: in a salt it's usually smaller, and in an alloy it also counts how the atoms share the space.", "Our own script averages the atoms' charges, and gives any maximum of the density on a bond between two like atoms of a non-metal or metalloid to those atoms.", "Electrons between the atoms, as in an electride, count as an atom's unless the density has a maximum there.", "The remaining notes are on the crystal's structure and ground state.", "r²SCAN puts the magnetic metals Cr, Fe and Co too low in energy beside many of their compounds, so one that has been made can seem unstable, most of all where that element is among its competing phases.", "A non-collinear magnetic order, of which none was calculated, may be lower.", "r²SCAN can give a metal moments that are too large, or that the real one lacks, and can choose the wrong order."], "caution": "The crystal's structure or ground state is in some doubt; see the notes after the results.", "structure": {"cell": {"a": 4.899, "c": 8.361}, "sites": [["Sc", "4f", "1/3", "2/3", 0.0707], ["Cr", "2a", 0, 0, 0], ["Co", "6h", 0.8295, 0.659, 0.25]], "relaxed_in": "r²SCAN", "starting_structure": "a calculated one from the Alexandria database"}, "values": {"mean_charges_e": {"Sc": 1.44, "Cr": -0.05, "Co": -0.94}, "mean_basin_volumes_Å3": {"Sc": 11.1, "Cr": 15.0, "Co": 16.6}}, "ground_state": {"method": "r²SCAN", "program": "our DFT code", "energy_above_hull_meV_per_atom": 114, "magnetic_order": "ferrimagnetic"}, "notes_on_the_results": {"notes": ["The remaining notes are on the crystal's structure and ground state.", "In its magnetic order, a distortion shifts atoms by up to 0.01 Å, which is averaged out in the structure that is given."]}, "run_times": {"this_property": ["Our DFT code, r²SCAN single point with Bader charges (12 atoms, 600 k-points, spin-polarised): 43 s on 16 vCPUs (AMD EPYC)."]}}